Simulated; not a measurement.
{"formula": "Na3LaU2S6", "space_group": "C2/m", "property": "refractive index and optical absorption", "method": {"name": "r²SCAN by independent particles, moved to HSE06's gap, without excitons, local fields, phonons or spin–orbit coupling", "program": "dft"}, "notes": ["Coordinates of k are in the reciprocal axes of the conventional cell.", "The remaining notes are on the crystal's structure and ground state.", "A partly filled 5f shell has several states in r²SCAN, and a calculation can end in one that is up to 0.1 eV per atom above the lowest, with another gap and another ranking of the magnetic orders.", "The ground state's moments on uranium are the spins alone, without the orbital moments that spin–orbit coupling brings. The real moments on uranium, and their order, may be quite different, or they may vanish.", "r²SCAN puts the filled 5f levels of uranium too high and the empty ones too low, so the real gap may be much wider than r²SCAN's.", "r²SCAN can choose the wrong magnetic order, or give one to a crystal that really has none."], "caution": "Some of these results are doubtful; see the notes after them.", "values": {"refractive_index_at_589_nm": null, "onset_of_direct_absorption_at_1_per_μm_eV": null}, "structure": {"cell": {"a": 7.17, "b": 12.418, "c": 7.053, "beta": 109.91}, "sites": [["Na", "2a", 0, 0, 0], ["Na", "4g", 0, 0.3337, 0], ["La", "2d", 0, 0.5, 0.5], ["U", "4h", 0, 0.1667, 0.5], ["S", "4i", 0.2374, 0, 0.7349], ["S", "8j", 0.2519, 0.1702, 0.2652]], "relaxed_in": "r²SCAN", "starting_structure": "a calculated one from the Alexandria database"}, "ground_state": {"method": "r²SCAN", "program": "dft", "energy_above_hull_meV_per_atom": 6, "magnetic_order": "ferromagnetic", "kind_of_order_is_decided_in_this_method": false}, "notes_on_the_results": {"notes": ["The unshifted direct gap is under 0.15 eV. The dipoles grow as one over that gap, and a shift doesn't shrink them, so the absorption near the edge can be far too high. So none of the figures in these notes is given as a value.", "Optical spectrum by independent particles, in the DFT code with r²SCAN, without excitons, local fields, phonons or spin–orbit coupling. Every transition is moved up by 0.63 eV, which makes the least direct gap 0.77 eV, as in HSE06. The band gap in HSE06 is 0.58 eV, and without phonons nothing is absorbed between the two.", "The transition across r²SCAN's least direct gap, at the zone-boundary point k = (0, 1, 0), is forbidden or nearly so: its Kane energy 2|p|²/m is under 0.01 eV. No transition at that point up to 3.0 eV higher has a mean Kane energy of 1 eV.", "Averaged over polarisations, absorption reaches 1 per μm (10⁴ cm⁻¹) at 0.79 eV, which is 0.21 eV above the band gap of 0.58 eV, and 10 per μm at 1.03 eV. At 589 nm (2.10 eV) it is 14 per μm.", "Some polarisation reaches 1 per μm at 0.78 eV, and at 0.89 eV all of them do, a spread of 0.11 eV. The first polarisation lies at 4° from a and the last nearly perpendicular to the ab plane, 90° apart.", "Up to 8 eV, the mean ε₂, smoothed by 0.1 eV, has peaks of 6.5 at 1.3 eV, 5.4 at 4.8 eV and 6.0 at 5.7 eV.", "With the ions held, the mean permittivity is 8.25 in the static limit, for a long-wave index of 2.87 and a birefringence of 0.898. At 589 nm the mean refractive index is 2.04 (2.05 at 4° from a, 1.90 along b and 2.23 nearly perpendicular to the ab plane), with a birefringence of 0.329. That photon's energy lies above the direct gap, so the index there is the real part of a complex one, and can change fast with the wavelength. The mean index doesn't rise from 656 nm to 486, where it is 2.03 and 2.00, so it has no Abbe number.", "Sunlight (AM1.5G) offers 63.0 mA/cm² above the band gap of 0.58 eV, of which a film 500 nm thick on a mirror, with no reflection at its front, absorbs 54.9 by direct transitions. With only the radiative loss of a perfect absorber with that gap, the film's efficiency would be 15.9%.", "The shift exceeds the gap that it corrects, so the strength of the absorption near the edge is uncertain. In a magnet one shift for all transitions is crude, and those within an ion's own shell, which colour many such crystals, are missing. With uranium, spin–orbit coupling could lower the edge by anything from almost nothing to about 1.2 eV, and no value from this spectrum is corrected for that. If p, d or f levels of uranium form a band edge, spin–orbit coupling mixes them, which can brighten a weak or forbidden transition, though not one that parity forbids, and can shrink the spread between polarisations. r²SCAN misplaces the f levels of La and uranium, so the transitions from or to them are unreliable.", "The remaining notes are on the crystal's structure and ground state.", "The magnetic order is undecided, since the lowest states are too close to rank with confidence.", "The magnetic order is in doubt, since the runs that ranked the orders may have filled the orbitals differently."], "on_the_method": {"known_error": "Our tests don't cover a spectrum that fails its checks."}}, "run_times": {"this_property": ["HSE06 single point with band energies, 2 runs (12 atoms, 3×3×3 k-mesh, spin-polarised): 9.7 min (bands at 8 k-points) and 12 min (bands at 9 k-points) on 16 vCPUs (Intel Xeon).", "PBEsol+U single point, 2 runs (12 atoms, 8 k-points, spin-polarised): 18 s to 2.0 min each on 4 vCPUs (Intel Xeon).", "PBEsol+U search for the lowest filling of the orbitals (12 atoms, 8 k-points, spin-polarised, light settings): 2.3 min on 4 vCPUs (Intel Xeon).", "HSE06 single point with band energies, with its SCF unconverged, 2 runs (12 atoms, 3×3×3 k-mesh, bands at 9 k-points, spin-polarised): 1.9 to 4.4 min each on 16 vCPUs (Intel Xeon).", "r²SCAN single point with independent-particle optics (12 atoms, 288 k-points, 91 empty bands, k·p interpolation between the k-points, spin-polarised): 20 min on 32 vCPUs (Intel Xeon).", "r²SCAN single point with independent-particle optics (12 atoms, 288 k-points, 1 k-point for the optics, 52 empty bands, spin-polarised): 12 min on 16 vCPUs (Intel Xeon).", "Together these used 22 vCPU-hours."]}}